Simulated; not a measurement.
{"material": "Pb(111) on TiSi₂(001) (C54 structure)", "family": "metal films on silicides and a germanide", "design": {"metal": "Pb(111)", "substrate": "TiSi2(001)"}, "interface": "Pb(111) on TiSi₂(001) (C54 structure)", "metal_structure": "fcc", "model": "A clean film on a clean face, at 0 K. It is strained to a common cell with at least six of its atoms to a layer, and never to a smaller one or a multiple of that, even where the two lattices match, so it usually meets the face at many different sites. The work of adhesion is the work to part them, or twice the metal's surface energy if that is less. The contact angle follows from it by the Young–Dupré equation.", "method": "r²SCAN+rVV10 with PAW at 450 eV, in the DFT code. The learned potential PET-MAD searched for the face's reconstruction and the film's placing, and DFT relaxed the lowest that it found, with the ceramic's lower half held and the film's outer layers rigid. There is no dipole correction. Each material's crystal and surface energy, and an insulator's band edges, were calculated once beforehand, and aren't among this design's timed runs.", "check_against_measurements": {"summary": "No measurement of wetting was found for these crystals, so the values are unchecked. On insulating oxides and halides, the same method's changes were 0.73 J/m² off, against 0.84 for predicting none.", "properties": {}}, "work_of_adhesion_J_per_m2": 0.93, "work_to_part_J_per_m2": 1.31, "work_to_part_before_sides_relax_J_per_m2": 1.42, "work_to_part_by_PET_MAD_J_per_m2": 1.03, "given_back_as_sides_relax_J_per_m2": {"film": 0.09, "ceramic": 0.02}, "contact_angle_degrees": 0, "metal_surface_energy_J_per_m2": 0.47, "ceramic_surface_energy_mean_of_both_faces_J_per_m2": 2.26, "first_layer_above_highest_ceramic_atom_angstrom": 2.66, "first_layer_to_nearest_ceramic_atom": {"Pb–Si": {"least_angstrom": 2.82, "mean_angstrom": 3.05, "film_atoms": 13, "film_atoms_near_the_least": 10, "near_means_within_angstrom": 0.35}, "Pb–Ti": {"least_angstrom": 2.96, "mean_angstrom": 3.19, "film_atoms": 13, "film_atoms_near_the_least": 10, "near_means_within_angstrom": 0.35}}, "in_the_top_angstrom_of_a_cell_of_the_bare_face": "1 Ti and 2 Si", "area_angstrom2": 137.1, "film_principal_strains": [-0.0006, -0.0071], "angle_as_laid_between_film_shortest_in_plane_bond_and_face_shortest_repeat_degrees": 5.2, "k_mesh": [3, 3, 1], "crystals": ["TiSi₂ is indexed in Fddd, with a = 4.771 Å, b = 8.210 Å, c = 8.514 Å, as DFT relaxed it. It started from the Crystallography Open Database's entry 1532210, which PET-MAD relaxed first."], "structure_relaxed_by_PET_MAD": {"cell_angstrom": [[-11.846, 4.125, 0.0], [2.305, -12.375, 0.0], [0.0, 0.0, 28.941]], "elements": ["Si", "Si", "Si", "Si", "Si", "Si", "Si", "Si", "Si", "Si", "Si", "Si", "Si", "Si", "Ti", "Ti", "Ti", "Ti", "Ti", "Ti", "Ti", "Ti", "Ti", "Ti", "Ti", "Ti", "Ti", "Ti", "Si", "Si", "Si", "Si", "Si", "Si", "Si", "Si", "Si", "Si", "Si", "Si", "Si", "Si", "Ti", "Ti", "Ti", "Ti", "Ti", "Ti", "Ti", "Si", "Si", "Si", "Si", "Si", "Si", "Si", "Si", "Si", "Si", "Si", "Si", "Si", "Si", "Ti", "Ti", "Ti", "Ti", "Ti", "Ti", "Ti", "Si", "Si", "Si", "Si", "Si", "Si", "Si", "Si", "Si", "Si", "Si", "Si", "Si", "Si", "Pb", "Pb", "Pb", "Pb", "Pb", "Pb", "Pb", "Pb", "Pb", "Pb", "Pb", "Pb", "Pb", "Pb", "Pb", "Pb", "Pb", "Pb", "Pb", "Pb", "Pb", "Pb", "Pb", "Pb", "Pb", "Pb", "Pb", "Pb", "Pb", "Pb", "Pb", "Pb", "Pb", "Pb", "Pb", "Pb", "Pb", "Pb", "Pb", "Pb", "Pb", "Pb", "Pb", "Pb", "Pb", "Pb", "Pb", "Pb", "Pb", "Pb", "Pb", "Pb"], "positions_angstrom": [[-3.575, -7.642, 5.513], [-5.926, -3.518, 5.513], [-8.277, 0.607, 5.513], [1.172, -7.642, 5.513], [-1.178, -3.518, 5.513], [-3.529, 0.607, 5.513], [-8.323, -7.642, 5.513], [-3.617, -4.732, 5.513], [-5.968, -0.607, 5.513], [-6.014, -8.857, 5.513], [-10.716, -0.607, 5.513], [-1.22, -0.607, 5.513], [-1.266, -8.857, 5.513], [-8.365, -4.732, 5.513], [-5.97, -6.187, 5.5], [-8.321, -2.062, 5.5], [-10.671, 2.062, 5.5], [-1.222, -6.187, 5.5], [-3.573, -2.062, 5.5], [-5.924, 2.062, 5.5], [1.129, -10.312, 5.5], [-3.595, -6.187, 7.63], [-5.946, -2.062, 7.63], [-8.297, 2.062, 7.63], [1.152, -6.187, 7.63], [-1.198, -2.062, 7.63], [-1.245, -10.312, 7.63], [-8.343, -6.187, 7.63], [-5.99, -4.796, 7.63], [-8.341, -0.671, 7.63], [-10.692, 3.454, 7.63], [-1.243, -4.796, 7.63], [-3.593, -0.671, 7.63], [-3.64, -8.92, 7.63], [1.108, -8.92, 7.63], [-1.2, -7.579, 7.63], [-3.551, -3.454, 7.63], [-5.902, 0.671, 7.63], [-8.299, -3.454, 7.63], [-10.65, 0.671, 7.63], [1.15, -11.704, 7.63], [-5.948, -7.579, 7.63], [-2.417, -8.254, 9.768], [-4.769, -4.114, 9.772], [-7.117, -0.007, 9.774], [-9.517, -4.132, 9.767], [-0.024, -4.123, 9.777], [-2.372, -0.012, 9.776], [-7.169, -8.246, 9.763], [-2.363, -5.503, 9.777], [-4.718, -1.396, 9.79], [-4.767, -9.631, 9.768], [-9.465, -1.388, 9.744], [0.023, -1.385, 9.773], [-0.023, -9.651, 9.793], [-7.132, -5.494, 9.766], [-4.818, -6.856, 9.774], [-7.163, -2.752, 9.767], [-9.52, 1.379, 9.74], [-0.072, -6.873, 9.778], [-2.424, -2.733, 9.79], [-4.779, 1.37, 9.77], [-9.556, -6.884, 9.763], [-2.356, -4.145, 11.945], [-4.806, 0.007, 11.946], [-4.813, -8.257, 11.93], [-9.481, -0.001, 11.886], [0.046, 0.012, 11.93], [-0.036, -8.242, 11.948], [-7.178, -4.144, 11.931], [-2.518, -6.817, 11.852], [-4.758, -2.68, 11.929], [-7.197, 1.464, 11.878], [-9.496, -2.657, 11.85], [-0.014, -2.651, 11.903], [-0.084, -10.96, 11.911], [-7.067, -6.792, 11.838], [-4.772, -5.55, 11.877], [-7.135, -1.487, 11.888], [-9.494, 2.65, 11.84], [0.078, -5.569, 11.884], [-2.369, -1.449, 11.926], [-2.351, -9.703, 11.853], [-9.634, -5.593, 11.839], [-6.838, -9.13, 14.587], [-10.35, -8.924, 14.738], [-8.854, -12.138, 14.548], [-7.471, -15.469, 14.63], [-8.325, -6.125, 14.412], [-13.739, -8.673, 14.841], [-12.352, -11.753, 14.846], [-10.86, -14.805, 14.438], [-11.843, -5.746, 14.742], [-5.317, -12.455, 14.484], [-15.765, -11.516, 14.715], [-16.618, -2.307, 14.672], [-15.281, -5.55, 14.501], [-6.632, -7.266, 17.587], [-10.075, -6.946, 17.594], [-8.649, -10.143, 17.586], [-7.226, -13.29, 17.542], [-5.777, -16.475, 17.62], [-13.591, -6.635, 17.649], [-12.111, -9.804, 17.68], [-10.682, -13.007, 17.647], [-11.553, -3.778, 17.638], [-17.051, -6.317, 17.568], [-15.635, -9.481, 17.62], [-14.155, -12.679, 17.636], [-15.001, -3.491, 17.536], [-6.443, -5.26, 20.581], [-9.911, -4.943, 20.581], [-8.468, -8.116, 20.581], [-7.025, -11.289, 20.581], [-5.582, -14.462, 20.581], [-13.379, -4.626, 20.581], [-11.936, -7.799, 20.581], [-10.492, -10.972, 20.581], [-9.049, -14.145, 20.581], [-16.846, -4.308, 20.581], [-15.403, -7.481, 20.581], [-13.96, -10.654, 20.581], [-12.517, -13.827, 20.581], [-6.831, -9.279, 23.441], [-10.299, -8.962, 23.441], [-8.856, -12.135, 23.441], [-7.412, -15.308, 23.441], [-8.274, -6.106, 23.441], [-13.766, -8.645, 23.441], [-12.323, -11.818, 23.441], [-10.88, -14.991, 23.441], [-11.742, -5.789, 23.441], [-5.388, -12.452, 23.441], [-15.791, -11.5, 23.441], [-16.653, -2.299, 23.441], [-15.21, -5.472, 23.441]]}, "structure_relaxed_by_DFT": {"cell_angstrom": [[-11.846, 4.125, 0.0], [2.305, -12.375, 0.0], [0.0, 0.0, 28.941]], "elements": ["Si", "Si", "Si", "Si", "Si", "Si", "Si", "Si", "Si", "Si", "Si", "Si", "Si", "Si", "Ti", "Ti", "Ti", "Ti", "Ti", "Ti", "Ti", "Ti", "Ti", "Ti", "Ti", "Ti", "Ti", "Ti", "Si", "Si", "Si", "Si", "Si", "Si", "Si", "Si", "Si", "Si", "Si", "Si", "Si", "Si", "Ti", "Ti", "Ti", "Ti", "Ti", "Ti", "Ti", "Si", "Si", "Si", "Si", "Si", "Si", "Si", "Si", "Si", "Si", "Si", "Si", "Si", "Si", "Ti", "Ti", "Ti", "Ti", "Ti", "Ti", "Ti", "Si", "Si", "Si", "Si", "Si", "Si", "Si", "Si", "Si", "Si", "Si", "Si", "Si", "Si", "Pb", "Pb", "Pb", "Pb", "Pb", "Pb", "Pb", "Pb", "Pb", "Pb", "Pb", "Pb", "Pb", "Pb", "Pb", "Pb", "Pb", "Pb", "Pb", "Pb", "Pb", "Pb", "Pb", "Pb", "Pb", "Pb", "Pb", "Pb", "Pb", "Pb", "Pb", "Pb", "Pb", "Pb", "Pb", "Pb", "Pb", "Pb", "Pb", "Pb", "Pb", "Pb", "Pb", "Pb", "Pb", "Pb", "Pb", "Pb", "Pb", "Pb", "Pb", "Pb"], "positions_angstrom": [[-3.575, -7.642, 5.513], [-5.926, -3.518, 5.513], [-8.277, 0.607, 5.513], [1.172, -7.642, 5.513], [-1.178, -3.518, 5.513], [-3.529, 0.607, 5.513], [-8.323, -7.642, 5.513], [-3.617, -4.732, 5.513], [-5.968, -0.607, 5.513], [-6.014, -8.857, 5.513], [-10.716, -0.607, 5.513], [-1.22, -0.607, 5.513], [-1.266, -8.857, 5.513], [-8.365, -4.732, 5.513], [-5.97, -6.187, 5.5], [-8.321, -2.062, 5.5], [-10.671, 2.062, 5.5], [-1.222, -6.187, 5.5], [-3.573, -2.062, 5.5], [-5.924, 2.062, 5.5], [1.129, -10.312, 5.5], [-3.595, -6.187, 7.63], [-5.946, -2.062, 7.63], [-8.297, 2.062, 7.63], [1.152, -6.187, 7.63], [-1.198, -2.062, 7.63], [-1.245, -10.312, 7.63], [-8.343, -6.187, 7.63], [-5.99, -4.796, 7.63], [-8.341, -0.671, 7.63], [-10.692, 3.454, 7.63], [-1.243, -4.796, 7.63], [-3.593, -0.671, 7.63], [-3.64, -8.92, 7.63], [1.108, -8.92, 7.63], [-1.2, -7.579, 7.63], [-3.551, -3.454, 7.63], [-5.902, 0.671, 7.63], [-8.299, -3.454, 7.63], [-10.65, 0.671, 7.63], [1.15, -11.704, 7.63], [-5.948, -7.579, 7.63], [-2.417, -8.254, 9.79], [-4.766, -4.118, 9.801], [-7.117, -0.004, 9.789], [-9.514, -4.125, 9.784], [-0.026, -4.119, 9.793], [-2.376, -0.008, 9.803], [-7.171, -8.25, 9.776], [-2.361, -5.511, 9.779], [-4.721, -1.399, 9.792], [-4.771, -9.64, 9.786], [-9.471, -1.39, 9.763], [0.014, -1.387, 9.786], [-0.022, -9.651, 9.798], [-7.134, -5.508, 9.771], [-4.815, -6.858, 9.791], [-7.152, -2.738, 9.785], [-9.517, 1.386, 9.756], [-0.067, -6.861, 9.792], [-2.42, -2.724, 9.801], [-4.781, 1.383, 9.778], [-9.554, -6.87, 9.773], [-2.339, -4.147, 11.956], [-4.801, 0.012, 11.956], [-4.808, -8.264, 11.954], [-9.488, 0.004, 11.922], [0.032, 0.02, 11.952], [-0.04, -8.238, 11.957], [-7.151, -4.146, 11.94], [-2.51, -6.805, 11.868], [-4.762, -2.647, 11.938], [-7.204, 1.452, 11.902], [-9.484, -2.653, 11.874], [0.016, -2.651, 11.92], [-0.083, -10.932, 11.919], [-7.077, -6.796, 11.852], [-4.777, -5.573, 11.9], [-7.161, -1.47, 11.92], [-9.488, 2.648, 11.854], [0.096, -5.566, 11.906], [-2.35, -1.476, 11.951], [-2.361, -9.71, 11.877], [-9.6, -5.585, 11.853], [-6.861, -9.053, 14.576], [-10.37, -8.935, 14.726], [-8.918, -12.157, 14.545], [-7.508, -15.48, 14.651], [-8.312, -6.087, 14.406], [-13.788, -8.655, 14.842], [-12.374, -11.757, 14.807], [-10.844, -14.829, 14.428], [-11.822, -5.768, 14.681], [-5.398, -12.448, 14.526], [-15.766, -11.446, 14.656], [-16.591, -2.344, 14.653], [-15.338, -5.625, 14.501], [-6.637, -7.26, 17.565], [-10.079, -6.953, 17.58], [-8.639, -10.118, 17.563], [-7.242, -13.262, 17.573], [-5.769, -16.458, 17.563], [-13.57, -6.615, 17.581], [-12.105, -9.804, 17.6], [-10.696, -13.023, 17.56], [-11.531, -3.811, 17.593], [-17.049, -6.294, 17.645], [-15.642, -9.478, 17.595], [-14.194, -12.708, 17.494], [-14.994, -3.491, 17.52], [-6.437, -5.263, 20.468], [-9.904, -4.946, 20.468], [-8.461, -8.119, 20.468], [-7.018, -11.292, 20.468], [-5.575, -14.465, 20.468], [-13.372, -4.629, 20.468], [-11.929, -7.802, 20.468], [-10.486, -10.975, 20.468], [-9.043, -14.148, 20.468], [-16.84, -4.312, 20.468], [-15.397, -7.484, 20.468], [-13.954, -10.657, 20.468], [-12.51, -13.83, 20.468], [-6.824, -9.282, 23.328], [-10.292, -8.965, 23.328], [-8.849, -12.138, 23.328], [-7.406, -15.311, 23.328], [-8.267, -6.11, 23.328], [-13.76, -8.648, 23.328], [-12.317, -11.821, 23.328], [-10.874, -14.994, 23.328], [-11.735, -5.792, 23.328], [-5.381, -12.455, 23.328], [-15.784, -11.504, 23.328], [-16.646, -2.302, 23.328], [-15.203, -5.475, 23.328]]}, "work_of_adhesion_is_capped": "The calculated work to part is larger than the metal's own work of cohesion, so the work of adhesion is the latter. The work to part is the interface's, and a margin of under about 0.1 J/m² doesn't settle which would break first.", "run_times": ["search of a film's placings with PET-MAD (136 atoms): 67 s on 16 vCPUs (AMD EPYC).", "r²SCAN+rVV10 relaxation of a slab, 5 runs (52 to 136 atoms): 57 to 376 s each on 16 vCPUs (AMD EPYC)."]}